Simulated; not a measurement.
{"material": "amorphous Si₅₆Y₃₁B₁₃ oxide", "nominal_atomic_percent": {"B": 4.68, "O": 64.03, "Si": 20.14, "Y": 11.15}, "how_its_cells_were_made": "The learned potential PET-MAD-S 1.6 cooled 6 melts of about 100 atoms (starting temperature 3900 to 4300 K) at 110 to 120 K/ps, with its pressure corrected to DFT's, to 45% of their starting temperature, and then to 300 K in a few ps. VASP, in r²SCAN+rVV10 without spin, then relaxed each glass's atoms and volume at 0 K. Springs kept the hot anions from pairing. So fast a quench leaves more disorder than a real glass has, and the composition may really crystallise or unmix.", "cells": 6, "density": {"method": "The volume that VASP's r²SCAN+rVV10 gave after the learned potential's quench.", "known_error": "It was 4% from the measured density (root mean square) in 45 oxide glasses and dense films.", "g_per_cm3": 3.28}, "thermal_conductivity": {"method": "Calculated by the harmonic theory of Allen and Feldman, in r²SCAN+rVV10 without spin, by our plane-wave PAW DFT code. That relaxed each cell's atoms again at its volume, to 0.003 eV/Å, and found its force constants by perturbation theory, at 500 eV and Γ. They were interpolated to 4×4×4 wavevectors, with the long-ranged forces of the Born charges. A mode's diffusivity sums its couplings to the others by the heat flux, and we gave that sum's delta function a Gaussian's standard deviation of 1.3 to 1.4 meV, which is four spacings of the lower half of the modes. The modes have Bose–Einstein statistics, and the structure is frozen at every temperature. Anharmonicity, the long free paths of sound waves, any electrons' heat and a film's interfaces are left out.", "known_error": "It usually reads low, and it failed its check on films. For about 55 bulk oxide glasses at room temperature, it gave a median 0.8 of the measured value, and 0.65 to 1.1 for eight in ten. About a quarter of those were measured as diffusivities, which we multiplied by our own heat capacities. For 19 oxide and nitride films the median was 0.8 too, but that range was 0.5 to 1.6, and it predicted the changes between one laboratory's films no better than assuming none. In–Zn and In–Ga–Zn oxides read 0.45 to 0.75, and no oxide of Hf or Zr could be checked. Other temperatures are nearly unchecked, and the cold values can be much lower still, as Si₃N₄'s was at 100 K.", "numerical_tests": "In tests on three to fourteen oxide cells each, other k-points, a higher cutoff or HSE06 moved the value at 300 K by under 2%. Twice the atoms moved Al₂O₃'s by 2%, and SiO₂'s by −1 ± 8%. VASP's force constants, with our own sum, agreed within 3% in two cells.", "cautions": ["Some of these results are doubtful; see the notes after them."], "at_300_k_w_per_m_k": 0.742, "its_standard_error_over_the_cells": 0.01, "by_cell_at_300_k_w_per_m_k": {"1": 0.769, "2": 0.755, "3": 0.729, "4": 0.733, "5": 0.705, "6": 0.763}, "thermal_diffusivity_at_300_k_mm2_per_s": 0.374, "by_temperature_w_per_m_k": {"100 K": 0.407, "150 K": 0.542, "200 K": 0.632, "250 K": 0.695, "300 K": 0.742, "400 K": 0.807, "500 K": 0.847, "600 K": 0.874}, "notes_on_the_results": {"cautions": ["In cell 6, some interpolated modes away from Γ are imaginary, and are left out."]}}, "minimum_thermal_conductivity": {"method": "Cahill and Pohl's formula, for comparison, with the speeds of sound from Voigt's averages of VASP's r²SCAN+rVV10 elastic constants. For those a learned potential proposed how the ions follow a strain.", "known_error": "For about 75 oxides and nitrides, the value at 300 K was a median 1.0 times the measured one, and 0.7 to 1.6 for eight in ten. Such cells' Young's moduli average about a fifth under the measured ones, so the speeds are probably a tenth low.", "longitudinal_and_transverse_speeds_km_per_s": [5.7, 3.17], "at_300_k_w_per_m_k": 1.0, "at_high_temperature_w_per_m_k": 1.2}, "thermodynamics": {"method": "Our harmonic sums over the same r²SCAN+rVV10 modes of our DFT code, at constant volume.", "known_error": "They weren't checked against measurements. They leave out anharmonicity, expansion, the glass transition and the configurational entropy.", "heat_capacity_j_per_g_k": {"100 K": 0.236, "150 K": 0.36, "200 K": 0.458, "250 K": 0.539, "300 K": 0.604, "400 K": 0.702, "500 K": 0.767, "600 K": 0.811}, "vibrational_entropy_at_300_k_j_per_k_and_mole_of_atoms": 15.9, "zero_point_energy_mev_per_atom": 95.0}, "vibrations": {"method": "Our sums over the same harmonic r²SCAN+rVV10 modes and Allen–Feldman diffusivities of our DFT code, with the cells pooled. A participation ratio is 1 where all atoms share a mode's energy equally.", "known_error": "They weren't checked against measurements. In four cells of various glasses, VASP's wavenumbers agreed within about 5 cm⁻¹ (root mean square). So small a cell describes the lowest band poorly, and overstates a localised mode's participation ratio.", "columns": ["per cent of the modes", "their mean diffusivity in mm²/s", "per cent of the conductivity at 300 K", "their mean participation ratio at Γ", "per cent of the infrared intensity at Γ, by the Born charges of every cell"], "by_wavenumber_per_cm": {"0 to 100": [6.5, 0.792, 21.4, 0.33, 0.4], "100 to 200": [15.5, 0.524, 32.7, 0.36, 2.5], "200 to 300": [13.6, 0.35, 17.8, 0.41, 5.2], "300 to 400": [12.2, 0.277, 11.3, 0.4, 6.0], "400 to 500": [11.4, 0.253, 8.3, 0.37, 9.1], "500 to 600": [7.3, 0.2, 3.6, 0.3, 6.2], "600 to 700": [4.8, 0.13, 1.2, 0.23, 3.3], "700 to 800": [5.0, 0.132, 1.0, 0.19, 3.5], "800 to 900": [3.6, 0.073, 0.3, 0.11, 6.6], "900 to 1000": [7.0, 0.143, 0.9, 0.15, 19.6], "1000 to 1100": [6.4, 0.199, 0.9, 0.16, 16.8], "1100 to 1200": [3.7, 0.204, 0.4, 0.11, 8.9], "1200 to 1300": [1.2, 0.088, 0.0, 0.04, 3.3], "1300 to 1400": [0.8, 0.086, 0.0, 0.02, 4.1], "1400 to 1500": [1.0, 0.075, 0.0, 0.02, 4.1], "1500 to 1600": [0.1, 0.047, 0.0, 0.02, 0.4]}}, "dielectric_response": {"method": "Perturbation theory in r²SCAN+rVV10 by our DFT code, on a shifted 2×2×2 mesh, with the ions' part from the harmonic modes at Γ. One soft mode can dominate that part in a cell, so these are medians over every cell.", "known_error": "These weren't themselves checked against measurements. In 356 oxide cells both constants were a median 2% above those of a method in VASP, whose static constant erred by about 25% against measured oxides. That one was 1.6 to 1.8 times too high for five of nine films with much La or Zr, and only 0.4 to 0.6 of the four highest measured constants, those of Nb₂O₅, SrTa₂O₆, LaLuO₃ and a bismuth borate.", "electronic_dielectric_constant": 2.76, "static_dielectric_constant": 7.66, "mean_born_charges_e": {"B": 2.28, "O": -1.82, "Si": 3.27, "Y": 3.62}}, "run_times": ["r²SCAN+rVV10 relaxation, perturbation theory with a field and Allen–Feldman sums in our DFT code, 6 runs (100 to 103 atoms): 435 to 537 s each on 16 vCPUs (AMD EPYC)."]}